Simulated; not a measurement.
{"formula": "SrMg30FeO32", "space_group": "P4/mmm", "property": "magnetic ground state among collinear orders", "method": {"name": "r²SCAN+U (U = 2.5 eV on Fe)", "program": "dft", "known_error": "On oxides and halides with a U in our tests, it told rightly whether a magnet has a net moment or is an antiferromagnet in 158 of 184, missed measured ordered moments by 0.3 μB on average, and gave an order to 10 of 11 that really have none. Its competing phases and elements may have used any of our builds. Put on one zero, their energies agreed within 0.13 meV per atom in nine of ten, but about one magnetic run in fifty ended in another state."}, "notes": ["The moments are spins alone, and a site's is that within a sphere whose radius is about 0.4 of its atom's shortest bond.", "A label such as O1 counts that element's sites, in the structure's order.", "In our tests on oxides, the gap in r²SCAN with a U missed measured ones by 0.5 eV on average, and was about as often too wide as too narrow."], "caution": "Some of these results are doubtful; see the notes after them.", "structure": {"cell": {"a": 8.518, "c": 8.484}, "sites": [["Sr", "1a", 0, 0, 0], ["Mg", "1c", 0.5, 0.5, 0], ["Mg", "1d", 0.5, 0.5, 0.5], ["Mg", "2e", 0, 0.5, 0.5], ["Mg", "2f", 0, 0.5, 0], ["Mg", "4j", 0.2552, 0.2552, 0], ["Mg", "4k", 0.2501, 0.2501, 0.5], ["Mg", "8s", 0.257, 0, 0.255], ["Mg", "8t", 0.2508, 0.5, 0.2509], ["Fe", "1b", 0, 0, 0.5], ["O", "2g", 0, 0, 0.2697], ["O", "2h", 0.5, 0.5, 0.2506], ["O", "4i", 0, 0.5, 0.2524], ["O", "4l", 0.2702, 0, 0], ["O", "4m", 0.2608, 0, 0.5], ["O", "4n", 0.2539, 0.5, 0], ["O", "4o", 0.2519, 0.5, 0.5], ["O", "8r", 0.2494, 0.2494, 0.2498]], "relaxed_in": "r²SCAN+U (U = 2.5 eV on Fe)", "starting_structure": "a calculated one from the Materials Project"}, "values": {"magnetic_order": "ferromagnetic", "kind_of_order_is_decided_in_this_method": false, "net_moment_μB_per_formula_unit": 4.0, "magnetisation_T": 0.076, "site_moments_μB": {"Fe": 3.32, "O1": 0.05, "O5": 0.04}, "list_of_orders": [{"order": "spins opposed in all of the Fe–Fe pairs at 8.48 Å and all at 8.52 Å", "energy_meV_per_magnetic_atom": -0.4}, {"order": "spins opposed in all of the Fe–Fe pairs at 8.48 Å and half at 8.52 Å", "energy_meV_per_magnetic_atom": -0.4}, {"order": "spins opposed in all of the Fe–Fe pairs at 8.48 Å and none at 8.52 Å", "energy_meV_per_magnetic_atom": -0.4}, {"order": "spins opposed in none of the Fe–Fe pairs at 8.48 Å and all at 8.52 Å", "energy_meV_per_magnetic_atom": 0.0}, {"order": "parallel spins", "energy_meV_per_magnetic_atom": 0}]}, "ground_state": {"method": "r²SCAN+U", "program": "dft", "energy_above_hull_meV_per_atom": 49}, "notes_on_the_results": {"notes": ["By their coarse meshes of k-points, the list's energies can be several meV off.", "The lowest calculated mixture of competing phases rests on the fitted energy of Fe, with which that metal's compounds are usually off by 0.1 eV for each of its atoms, and seldom by over 0.3. Alloys and other metal-rich compounds of Fe are left out in r²SCAN+U, and one of them might lower the mixture.", "The magnetic order is undecided, since the lowest states are too close to rank with confidence. One of them has opposed spins and no net moment, and the values are for another. The spins lie 8.5 Å or more apart and hardly couple, so they would be paramagnetic at all but the lowest temperatures.", "No state is clearly lower than this one, of those found from seven collinear starts. The list's distances and energies, per Fe, are from rougher runs with fewer k-points, on the structure relaxed from parallel spins. With the full k-points, and relaxed only where that promised a gain, the best other state lies 0.4 meV per Fe lower. That is so slight that parallel spins are shown by convention. The list leaves out further states, from 0.0 up.", "The electrons with a U may settle in several states, and this is the lowest that a search found in this cell."]}}